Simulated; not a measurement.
{"formula": "ZnGeP2", "space_group": "I-42d", "property": "the optical frequencies, with the atoms that move in each", "method": {"name": "lattice dynamics at Γ, starting from the crystal as relaxed in OFR2", "program": "VASP 6.6.1", "run_in": "OFR2", "as_run": ["VASP calculated the vibrations at Γ from displacements in OFR2, for the relaxed crystal."], "in_general": "The harmonic frequencies at the zone centre of the primitive cell are calculated in the ground state's own method and magnetic order, for a metal or an insulator. They leave out the longitudinal shift, anharmonicity and the rest of the zone, so they can't show that a crystal is stable. Against 15 or more crystals' measurements, r²SCAN's and HSE06's highest frequency was typically 2 or 3% off, more if soft. Our DFT code gives the force constants, or VASP the forces on displaced atoms, from which our own scripts take them. The scripts impose the crystal's symmetry and the acoustic sum rule, and find the modes."}, "notes": ["VASP calculated the vibrations at Γ from displacements in OFR2, for the relaxed crystal."], "structure": {"cell": {"a": 5.426, "c": 10.695}, "sites": [["Zn", "4a", 0, 0, 0], ["Ge", "4b", 0, 0, 0.5], ["P", "8d", 0.2528, 0.25, 0.125]], "relaxed_in": "OFR2", "starting_structure": "a measured one from the Crystallography Open Database"}, "values": {"lowest_optical_vibration_at_Γ_in_cm⁻¹": 95, "highest_vibration_at_Γ_without_the_longitudinal_shift_in_cm⁻¹": 390}, "notes_on_the_results": {"notes": ["Optical vibrations at Γ in cm⁻¹, each with the element that has the largest share of its kinetic energy: 95 (×2, 61% Zn), 120 (48% Zn), 121 (64% Zn), 139 (×2, 53% Ge), 202 (×2, 54% Zn), 241 (65% Ge), 320 (100% P), 323 (100% P), 330 (×2, 80% P), 339 (74% P), 359 (100% P), 361 (×2, 72% P), 373 (×2, 74% P), 381 (85% P), 390 (82% P). In a polar crystal these are the transverse frequencies.", "Each element's frequency in cm⁻¹, if one of its atoms moved in every primitive cell, all in step, with the other atoms held, as a root mean square over sites and directions: Zn 175, Ge 220 and P 323. The root mean square of all the frequencies at Γ, with the three acoustic ones as zero, is 268 cm⁻¹."]}, "run_times": {"this_calculation": ["VASP, OFR2 forces in one displaced cell for Γ phonons, 12 runs (8 atoms, 147 k-points): 76 s to 2.5 min each on 16 vCPUs, summing to 25 min."]}}